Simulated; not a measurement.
{"formula": "Ti3AgN", "space_group": "Cmcm", "property": "relaxed structure and formation energy", "method": {"name": "r²SCAN", "program": "dft", "known_error": "On compounds other than oxides and halides in our tests, it missed measured formation enthalpies by 0.06 eV per atom and volumes by 1.6% on average. Its competing phases and elements may have used any of our builds. Put on one zero, their energies agreed within 0.13 meV per atom in nine of ten, but about one magnetic run in fifty ended in another state."}, "notes": ["A learned potential took the relaxation's first steps, and DFT finished it. No distortion of lower symmetry was looked for, except any that an order of spins or orbitals brings, so the crystal may be unstable against one.", "The hull is built from a list of measured and predicted phases of these elements, in the same method. Most of those were relaxed by a learned potential and then loosely by DFT, which in a few left the potential's cell as it was.", "In our tests the cohesive energies of 22 transition metals missed by 0.4 eV per atom on average, and a compound carries its elements' errors in proportion.", "The states at the Fermi level are averaged over about 0.1 eV.", "A label such as Ti1 counts that element's sites, in the structure's order.", "The formation energy is relative to ω-Ti (lower in r²SCAN than its usual form), fcc Ag and N₂ molecules.", "Our list of phases has no other structure of this formula, so none was compared."], "structure": {"cell": {"a": 3.056, "b": 11.126, "c": 8.372}, "sites": [["Ti", "4c", 0, 0.036, 0.25], ["Ti", "8f", 0, 0.381, 0.0435], ["Ag", "4c", 0, 0.7459, 0.25], ["N", "4a", 0, 0, 0]], "relaxed_in": "r²SCAN", "before_relaxation": {"source": "a guess, made by putting other elements into a structure that a learned potential had relaxed, and scaling its cell", "space_group": "Cmcm", "cell": {"a": 3.138, "b": 10.812, "c": 8.46}, "sites": [["Ti", "4c", 0, 0.048, 0.25], ["Ti", "8f", 0, 0.3735, 0.0493], ["Ag", "4c", 0, 0.7482, 0.25], ["N", "4a", 0, 0, 0]]}}, "values": {"formation_energy_eV_per_atom": -0.838, "energy_above_hull_meV_per_atom": 58, "cohesive_energy_eV_per_atom": 5.18, "band_gap_eV": 0.0, "states_at_fermi_level_per_eV_per_atom": 0.78, "unenhanced_sommerfeld_coefficient_mJ_per_K2_per_mol_of_atoms": 1.83, "density_g_per_cm3": 6.19, "volume_Å3_per_atom": 14.23, "magnetic_order": "none", "dimensions_of_bonding": 3, "is_polar": false, "nearest_neighbours_Å": {"Ti–N": 2.05, "Ti–Ag": 2.75}, "neighbours": {"Ti1": "2 N at 2.13 Å (158° apart), 3 Ag (2 at 2.79 and 1 at 3.23 Å) and 10 Ti (4 at 2.88, 4 at 3.04 and 2 at 3.06 Å)", "Ti2": "2 N at 2.05 Å (96° apart), 10 Ti at 2.75 to 3.46 Å and 3 Ag (2 at 2.75 and 1 at 2.83 Å)", "Ag": "9 Ti (8 at 2.75 to 2.83 and 1 at 3.23 Å) and 2 Ag at 3.06 Å", "N": "6 Ti (4 at 2.05 and 2 at 2.13 Å) [NTi₆ octahedron, angles 84 to 96°]"}, "lowest_mixture_of_other_formulas": [{"formula": "Ti2N", "space_group": "P4_2/mnm", "share_of_atoms": 0.6, "formation_energy_eV_per_atom": -1.458, "structure_is_from": "the Materials Project"}, {"formula": "TiAg", "space_group": "P4/nmm", "share_of_atoms": 0.4, "formation_energy_eV_per_atom": -0.054, "structure_is_from": "the Materials Project"}], "energy_above_that_mixture_meV_per_atom": 58}, "notes_on_the_results": {"notes": ["No lower state came from starting with parallel or opposed spins."]}, "run_times": {"relaxation_and_ground_state": ["The learned potential PET-MAD, first guess at the structure, which DFT may not use (10 atoms): 11 s on 4 vCPUs (AMD EPYC).", "r²SCAN single point, 8 runs (10 atoms): from 11 s (288 k-points, light settings) to 33 s (288 k-points, spin-polarised, light settings) on 4 vCPUs (AMD EPYC), summing to 3.0 min.", "r²SCAN single point, 3 runs (spin-polarised, light settings): from 10 s (10 atoms, 288 k-points) to 22 s (20 atoms, 144 k-points) on 16 vCPUs (AMD EPYC), summing to 52 s.", "r²SCAN relaxation (10 atoms, 288 k-points, 6 steps): 12 s on 16 vCPUs (AMD EPYC).", "r²SCAN single point with band energies (10 atoms, 432 k-points, bands at 286 k-points): 10 s on 16 vCPUs (AMD EPYC).", "Together these used 33 vCPU-minutes."]}}